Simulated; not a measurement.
{"formula": "LiSnVCl6", "space_group": "P-31c", "property": "refractive index and optical absorption", "method": {"name": "r²SCAN+U by independent particles, moved to HSE06's gap, without excitons, local fields, phonons or spin–orbit coupling", "program": "dft", "known_error": "We have no test on magnets, and in our tests on 54 other crystals with direct gaps over 1.2 eV, it missed the refractive index measured below the gap by 3% on average."}, "notes": ["In a magnet one shift for all transitions is crude, and those within an ion's own shell, which colour many such crystals, are missing.", "HSE06 can hold up moments and open a false gap in a compound that is really a metal, as many with one d electron or a mixed valence are.", "The onsets share the error of HSE06's gap. In our tests on 44 magnetic insulators of 3d metals, HSE06 missed the measured gap, mostly an edge of absorption, by 0.7 eV on average, and was usually too wide.", "The remaining notes are on the crystal's structure and ground state.", "In our tests on five chlorides and bromides, the gap in r²SCAN with a U was up to 1.5 eV too narrow.", "r²SCAN+U can choose the wrong magnetic order, or give one to a crystal that really has none."], "values": {"refractive_index_at_long_wavelengths": 2.02, "electronic_permittivity": 4.08, "refractive_index_at_589_nm": 2.14, "birefringence_at_long_wavelengths": 0.015, "birefringence_at_589_nm": 0.001, "abbe_number": null, "onset_of_direct_absorption_at_1_per_μm_eV": 2.25, "onset_above_band_gap_eV": 0.11, "onset_of_direct_absorption_at_10_per_μm_eV": 3.62, "direct_absorption_at_589_nm_per_μm": 0, "efficiency_of_an_ideal_solar_cell_0.5_μm_thick_by_direct_absorption_percent": 12.3}, "structure": {"cell": {"a": 6.425, "c": 12.072}, "sites": [["Li", "2c", "1/3", "2/3", 0.25], ["Sn", "2b", 0, 0, 0], ["V", "2d", "2/3", "1/3", 0.25], ["Cl", "12i", 0.0172, 0.3696, 0.6368]], "relaxed_in": "r²SCAN+U (U = 1 eV on V)", "starting_structure": "a calculated one from the Alexandria database"}, "ground_state": {"method": "r²SCAN+U", "program": "dft", "energy_above_hull_meV_per_atom": 44, "magnetic_order": "antiferromagnetic"}, "notes_on_the_results": {"notes": ["Every transition is moved up by 1.02 eV, which makes the least direct gap 2.14 eV, as in HSE06. That is also its band gap.", "The transition across r²SCAN+U's least direct gap, at Γ, is forbidden or nearly so: its Kane energy 2|p|²/m is under 0.01 eV. The first transition at that point whose mean Kane energy is 1 eV or more lies 1.51 eV higher.", "Some polarisation reaches 1 per μm at 2.23 eV, and at 2.40 eV all of them do, a spread of 0.17 eV. By axis, it is first reached at 2.23 eV across c and 2.40 eV along c.", "Up to 9 eV, the mean ε₂, smoothed by 0.1 eV, has peaks of 0.38 at 2.4 eV, 2.4 at 3.9 eV, 3.2 at 4.7 eV and 5.5 at 6.0 eV.", "The mean index rises by 0.0605 from 656 to 486 nm, for an Abbe number of 18.9, which doesn't count, since the crystal absorbs at or near those wavelengths.", "Sunlight (AM1.5G) offers 11.8 mA/cm² above the band gap of 2.14 eV, of which a film 500 nm thick on a mirror, with no reflection at its front, absorbs 7.3. With only the radiative loss of a perfect absorber with that gap, a film's efficiency would be 12.3%."]}, "run_times": {"this_property": ["HSE06 single point with band energies (18 atoms, 32 k-points, bands at 2 k-points, spin-polarised): 5.3 min on 16 vCPUs (Intel Xeon).", "r²SCAN+U single point with independent-particle optics (18 atoms, 108 k-points, 162 bands, k·p interpolation between the k-points, spin-polarised): 2.0 min on 16 vCPUs (Intel Xeon).", "r²SCAN+U single point with independent-particle optics (18 atoms, 108 k-points, 1 k-point for the optics, 37 empty bands, spin-polarised): 49 s on 16 vCPUs (Intel Xeon).", "Together these used 2.2 vCPU-hours."]}}